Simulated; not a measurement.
{"material": "amorphous B₈₀H₂₀ at 1.748 g/cm³", "family": "covalent amorphous films", "design": {"base": "B", "second": "H", "second_percent": 20, "third": null, "third_percent": 0, "fourth": null, "fourth_percent": 0, "packing": 79}, "nominal_atomic_percent": {"B": 80.0, "H": 20.0}, "method": "One cell of this glass, which learned potentials quenched from the melt and DFT then relaxed. One cell's values scatter about the glass's. Springs hindered gas molecules from forming while it was hot, and where there is Si they also hinder any O from bonding to C or H. The density is an input. So fast a quench leaves far more dangling bonds than a real film has, and the composition may really crystallise or unmix. VASP then calculated the cells in r²SCAN+rVV10 at one k-point, without spin. A cell counts as relaxed if no force is over 0.15 eV/Å. A learned potential proposes how the ions follow a strain or a field, and directions in which it slides are pinned. That can leave one cell's modulus a fifth too high. The moduli are Voigt's averages, an upper bound. Neighbours are counted within 0.4 Å of the sum of their covalent radii but not across four-membered rings, and their means are over the atoms other than hydrogen. The mean bond length averages each kind of bond's median, and leaves out bonds to hydrogen. The formation energy is from the elements' crystals and molecules, whose runs had their own cutoff and k-meshes, with no correction. The electrons' responses are plain r²SCAN's. The spectrum is of independent electrons on a finer mesh, with the empty bands raised by HSE06's shift. The index is at 633 nm, from ε∞ in a finite field, with that spectrum's dispersion. A defect's absorption can pull a cell's index below √ε∞.", "check_against_measurements": {"summary": "Against measurements on deposited films, at their measured densities, this method's mean error, and its root-mean-square error in a change, were: Young's modulus 15% high and 31% (9 cases, and 4 with no value); index 31% high and 76% (10 cases, and 7 with no value); dielectric constant κ 4% low and 23% (13 cases, and 1 with no value). Over amorphous materials of all sorts, they were 1% high and 2% for 50 bond lengths, and 1% high and 13% for 53 coordination numbers. The index did no better than predicting no change. No formation energy or thermal conductivity was compared.", "properties": {"Young's modulus": {"bar": "missed, with an error in a change of 31%, against a bar of 22% and 143% for predicting no change", "least_change_taken_as_resolved": "37%"}, "dielectric constant κ": {"bar": "missed, with an error in a change of 23%, against a bar of 15% and 40% for predicting no change", "least_change_taken_as_resolved": "27%"}, "mean bond length": {"bar": "missed, with an error in a change of 2.7% among films, against a bar of 2% and 22% for predicting no change", "least_change_taken_as_resolved": "4%"}, "mean coordination number": {"bar": "missed, with an error in a change of 13% (15% among films), against a bar of 10% and 69% for predicting no change", "least_change_taken_as_resolved": "17%"}}, "failed": {"refractive index": "an error in a change of 76%, against a bar of 3.5% and 18% for predicting no change"}}, "caution": "Some of these results are doubtful; see the notes after them.", "atoms_in_the_cell": {"B": 91, "H": 23}, "density_g_per_cm3": 1.748, "youngs_modulus_gpa": 158.384, "mean_coordination": 6.066, "mean_bond_length_angstrom": 1.799, "formation_energy_ev_per_atom": 0.179, "pressure_gpa": -2.977, "bulk_modulus_gpa": 81.55, "shear_modulus_gpa": 67.323, "hse06_gap_between_levels_at_gamma_ev": 0.737, "failures": ["It gave no response to a field. Its ε∞ was very uneven or far too large, as a level in the gap can make it, and is left out."], "structure_from_the_learned_potential": {"cubic_cell_side_angstrom": 9.853, "positions_angstrom": {"B": [[9.82, 8.933, 6.06], [1.788, 7.124, 9.761], [6.066, 6.835, 4.956], [6.211, 8.206, 8.675], [5.901, 1.311, 8.663], [5.793, 9.673, 7.807], [9.838, 5.986, 5.121], [3.248, 1.798, 5.77], [4.682, 0.907, 4.509], [9.483, 1.792, 3.543], [9.648, 7.267, 3.547], [8.979, 5.195, 0.114], [8.858, 9.403, 7.522], [0.339, 0.243, 2.988], [0.318, 8.755, 4.345], [5.969, 0.747, 3.279], [8.801, 3.126, 6.117], [5.555, 1.77, 1.88], [8.199, 6.436, 2.686], [5.396, 9.721, 9.521], [7.475, 1.758, 9.206], [4.173, 0.96, 2.774], [8.937, 7.687, 5.161], [2.393, 4.825, 2.98], [2.039, 5.42, 0.776], [4.099, 4.312, 2.958], [9.131, 4.419, 4.95], [4.804, 2.515, 5.181], [9.57, 3.578, 3.402], [0.919, 5.593, 9.335], [1.599, 8.298, 5.546], [6.564, 6.251, 1.861], [9.155, 4.066, 1.733], [8.363, 2.662, 2.464], [6.603, 7.34, 0.441], [0.592, 4.445, 0.706], [6.745, 9.103, 2.877], [5.271, 6.83, 9.099], [1.036, 8.84, 0.026], [8.979, 1.044, 2.038], [6.596, 7.151, 3.26], [5.494, 3.475, 2.234], [6.645, 9.064, 0.992], [3.25, 9.694, 1.861], [7.515, 1.745, 5.985], [3.094, 3.956, 4.276], [1.057, 7.815, 1.425], [8.933, 0.921, 8.66], [8.151, 6.444, 0.935], [7.362, 0.895, 7.507], [6.154, 5.015, 5.125], [8.343, 0.764, 0.495], [6.158, 3.412, 4.341], [9.355, 9.16, 9.212], [1.487, 9.482, 1.754], [3.879, 9.247, 0.227], [9.033, 1.686, 5.26], [2.134, 2.783, 4.982], [7.463, 4.023, 5.416], [7.248, 7.976, 5.883], [9.818, 0.463, 4.674], [6.321, 1.037, 0.496], [4.833, 6.554, 0.914], [3.993, 8.109, 1.607], [1.116, 6.051, 3.715], [3.373, 2.0, 3.934], [3.531, 3.51, 5.959], [8.239, 9.286, 1.857], [7.21, 8.804, 7.324], [6.337, 1.724, 4.733], [9.292, 5.381, 3.479], [2.333, 0.194, 0.302], [5.313, 5.06, 1.793], [6.73, 2.435, 3.007], [0.443, 7.202, 6.338], [3.531, 5.397, 1.678], [3.649, 7.535, 9.758], [9.18, 7.634, 1.806], [8.206, 8.232, 0.43], [2.445, 8.22, 2.536], [7.272, 8.101, 4.318], [4.693, 4.208, 4.798], [1.693, 6.524, 5.293], [2.561, 8.676, 8.987], [0.41, 2.934, 4.933], [1.669, 7.685, 3.911], [5.706, 7.858, 1.939], [3.954, 2.597, 2.232], [8.232, 8.036, 8.48], [0.835, 4.65, 2.483], [2.709, 6.95, 1.393]], "H": [[0.351, 6.854, 7.452], [2.576, 8.879, 5.852], [2.607, 5.964, 5.802], [9.136, 3.313, 7.238], [3.159, 4.711, 0.576], [2.194, 1.293, 9.712], [5.38, 5.804, 8.494], [6.728, 6.784, 6.112], [3.136, 2.697, 1.378], [9.841, 1.67, 8.473], [1.095, 5.075, 8.28], [4.487, 9.762, 5.126], [4.955, 7.221, 5.171], [7.658, 2.927, 9.292], [3.434, 4.085, 6.992], [4.884, 9.574, 7.051], [2.645, 8.857, 7.825], [6.731, 4.649, 6.336], [5.15, 2.185, 8.357], [8.409, 4.603, 9.114], [0.83, 3.287, 0.45], [8.49, 6.903, 8.273], [3.089, 0.949, 6.574]]}}, "structure_relaxed_by_dft": {"cubic_cell_side_angstrom": 9.853, "positions_angstrom": {"B": [[9.788, 8.893, 6.07], [1.834, 7.167, 9.696], [5.992, 6.89, 4.958], [6.224, 8.251, 8.712], [5.852, 1.319, 8.684], [5.783, 9.691, 7.826], [9.788, 6.002, 5.083], [3.259, 1.761, 5.825], [4.697, 0.883, 4.536], [9.636, 1.802, 3.559], [9.594, 7.212, 3.544], [9.045, 5.221, 0.005], [8.886, 9.389, 7.553], [0.415, 0.3, 3.023], [0.311, 8.729, 4.33], [5.969, 0.763, 3.282], [8.776, 3.172, 6.081], [5.568, 1.769, 1.873], [8.209, 6.352, 2.609], [5.394, 9.72, 9.535], [7.439, 1.792, 9.186], [4.179, 0.971, 2.803], [8.873, 7.62, 5.142], [2.371, 4.683, 3.026], [2.093, 5.496, 0.609], [4.061, 4.279, 2.906], [9.139, 4.429, 4.903], [4.838, 2.504, 5.233], [9.66, 3.568, 3.402], [0.912, 5.605, 9.243], [1.593, 8.243, 5.534], [6.588, 6.263, 1.883], [9.085, 4.277, 1.683], [8.435, 2.701, 2.405], [6.593, 7.308, 0.441], [0.67, 4.459, 0.697], [6.771, 9.125, 2.869], [5.278, 6.845, 9.125], [1.064, 8.84, 0.002], [8.882, 1.049, 2.082], [6.655, 7.193, 3.267], [5.507, 3.475, 2.237], [6.645, 9.071, 0.974], [3.244, 9.677, 1.901], [7.517, 1.606, 6.002], [3.129, 3.838, 4.287], [1.06, 7.785, 1.373], [8.916, 0.939, 8.694], [8.17, 6.408, 0.885], [7.333, 0.885, 7.552], [6.148, 5.047, 5.081], [8.23, 0.745, 0.477], [6.163, 3.421, 4.324], [9.385, 9.157, 9.19], [1.472, 9.446, 1.759], [3.89, 9.273, 0.245], [9.057, 1.713, 5.278], [2.122, 2.76, 5.07], [7.455, 4.084, 5.334], [7.111, 8.001, 5.942], [9.729, 0.401, 4.679], [6.312, 1.073, 0.494], [4.897, 6.588, 0.93], [3.999, 8.1, 1.601], [1.085, 6.055, 3.701], [3.358, 2.012, 3.974], [3.549, 3.507, 6.025], [8.204, 9.274, 1.812], [7.206, 8.828, 7.364], [6.349, 1.697, 4.758], [9.292, 5.319, 3.432], [2.341, 0.221, 0.319], [5.349, 5.061, 1.801], [6.764, 2.436, 3.016], [0.374, 7.195, 6.322], [3.549, 5.378, 1.608], [3.678, 7.569, 9.723], [9.201, 7.595, 1.777], [8.197, 8.217, 0.427], [2.44, 8.166, 2.511], [7.226, 8.121, 4.411], [4.695, 4.19, 4.827], [1.648, 6.477, 5.286], [2.599, 8.743, 8.98], [0.38, 2.966, 5.013], [1.684, 7.649, 3.902], [5.721, 7.869, 1.978], [3.969, 2.592, 2.184], [8.263, 8.047, 8.473], [0.844, 4.671, 2.496], [2.739, 6.925, 1.337]], "H": [[0.318, 6.854, 7.442], [2.537, 8.859, 5.884], [2.527, 5.902, 5.835], [8.94, 3.38, 7.239], [3.173, 4.664, 0.533], [2.19, 1.328, 9.761], [5.423, 5.824, 8.512], [6.506, 6.853, 6.203], [3.181, 2.679, 1.295], [9.817, 1.709, 8.538], [1.221, 5.009, 8.252], [4.488, 9.741, 5.146], [4.847, 7.241, 5.047], [7.647, 2.95, 9.32], [3.449, 4.034, 7.087], [4.861, 9.503, 7.101], [2.69, 8.965, 7.827], [6.7, 4.675, 6.272], [5.068, 2.177, 8.406], [8.496, 4.596, 9.001], [0.941, 3.315, 0.439], [8.472, 6.911, 8.237], [3.2, 0.951, 6.68]]}}, "notes_on_the_results": {"known_limit": "A later test found that the cells of amorphous B₈₀H₂₀ at 1.748 g/cm³ (a packing of 79) have partly unmixed. On average, B is 95% of the atoms in a cell's richer half and 61% in the other, where a random mix would give about 86% and 74%. The means over the cells may therefore depend on their size, and needn't be a uniform film's. "}, "run_times": ["melt and quenches on learned NEPs in LAMMPS, and an anneal on PET-MAD-S 1.6, 6 runs (114 to 116 atoms): 6,352 to 8,130 s each on 4 vCPUs (AMD EPYC).", "r²SCAN+rVV10 relaxation in VASP, 6 runs (114 to 116 atoms): 418 to 816 s each on 16 vCPUs (AMD EPYC, Intel Xeon).", "r²SCAN response to a field in VASP, 3 runs (114 to 116 atoms): 447 to 740 s each on 16 vCPUs (AMD EPYC, Intel Xeon).", "r²SCAN+rVV10 force constants in VASP, 3 runs (114 to 116 atoms): 495 to 791 s each on 16 vCPUs (AMD EPYC).", "r²SCAN+rVV10 elastic constants in VASP, 6 runs (114 to 116 atoms): 442 to 1,382 s each on 16 vCPUs (AMD EPYC, Intel Xeon).", "HSE06 levels in VASP, 4 runs (114 to 116 atoms): 47 to 58 s each on 16 vCPUs (AMD EPYC, Intel Xeon).", "r²SCAN optical spectrum in VASP, 4 runs (114 to 116 atoms): 200 to 359 s each on 16 vCPUs (AMD EPYC, Intel Xeon).", "r²SCAN response to a field in VASP, with no result: 58 s on 16 vCPUs (Intel Xeon)."]}